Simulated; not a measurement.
{"formula": "Zr6Ru5Pd", "space_group": "Immm", "property": "electric field gradients and quadrupole couplings", "method": {"name": "r²SCAN", "program": "our DFT code", "known_error": "In our tests on 74 crystals, 83 quadrupole couplings of various elements lay typically 10% from the measured ones, and within 25% four times in five, though small ones can be far off."}, "notes": ["The gradients are for atoms at rest. Vzz is the tensor's principal value of largest size. A coupling is the size of eQVzz/h, for the isotope's tabulated quadrupole moment Q (Stone, IAEA, INDC(NDS)-0833, 2021). A site's number counts its element's sites in the structure's order.", "The gradient at Pd is what is left of large parts that cancel. In our repeats of gradients over 0.3 × 10²¹ V/m² that passed our other checks, our DFT code's and VASP's sizes differed by over a quarter at 3 of 36 sites of Pd and 12 of 55 of Pt."], "caution": "Some of these results are doubtful; see the notes after them.", "values": {"sites": {"Zr1": {"Vzz_1e21_V_per_m2": 1.82, "asymmetry": 0.7, "isotope": "91Zr", "quadrupole_coupling_size_MHz": 7.73, "highest_NQR_line_MHz": 2.15}, "Zr2": {"Vzz_1e21_V_per_m2": -1.15, "asymmetry": 0.67, "isotope": "91Zr", "quadrupole_coupling_size_MHz": 4.88, "highest_NQR_line_MHz": 1.36}, "Ru1": {"Vzz_1e21_V_per_m2": 2.78, "asymmetry": 0.32, "isotope": "101Ru", "quadrupole_coupling_size_MHz": 30.9, "highest_NQR_line_MHz": 9.1}, "Ru2": {"Vzz_1e21_V_per_m2": null}, "Ru3": {"Vzz_1e21_V_per_m2": -1.24, "asymmetry": 0.26, "isotope": "101Ru", "quadrupole_coupling_size_MHz": 13.8, "highest_NQR_line_MHz": 4.1}, "Pd": {"Vzz_1e21_V_per_m2": 1.42, "asymmetry": 0.41, "Vzz_axis": "along b", "isotope": "105Pd", "quadrupole_coupling_size_MHz": 22.7, "highest_NQR_line_MHz": 6.61}}}, "structure": {"cell": {"a": 4.633, "b": 6.529, "c": 13.889}, "sites": [["Zr", "4g", 0, 0.2454, 0], ["Zr", "8l", 0, 0.2517, 0.3315], ["Ru", "2b", 0, 0.5, 0.5], ["Ru", "4i", 0, 0, 0.1663], ["Ru", "4j", 0.5, 0, 0.333], ["Pd", "2c", 0.5, 0.5, 0]], "relaxed_in": "r²SCAN", "starting_structure": "a calculated one from the Alexandria database"}, "ground_state": {"method": "r²SCAN", "program": "our DFT code", "energy_above_hull_meV_per_atom": 39, "magnetic_order": "none"}, "notes_on_the_results": {"notes": ["In 10²¹ V/m², Vzz comes out as −0.32 (asymmetry 0.97) at Ru2. That isn't given as a value, since it changes much with the k-points.", "At Pd, a coarser mesh of k-points changes the gradient by 6%.", "By Löwdin's projections, Pd's d orbitals hold 9.22 electrons, and dxy + dx²−y² − (dxz + dyz)/2 − dz² is +0.01, with z along the axis of Vzz. These counts move charge from anions to cations, so they compare only between sites with like neighbours, and to about 0.03 electron. A positive imbalance makes Vzz more positive, but uneven p orbitals, which aren't counted, often outweigh it.", "At Zr1, Zr2, Ru1 and Ru3, a coarser mesh of k-points may change the gradient by up to a quarter, or by 0.04 × 10²¹ V/m² where it is small.", "Where the asymmetry is near 1, Vzz's sign and axis say little."]}, "run_times": {"this_property": ["Our DFT code, r²SCAN single point with electric field gradients, 2 runs (12 atoms): 11 s (432 k-points) and 14 s (960 k-points) on 16 vCPUs (AMD EPYC).", "Our DFT code, r²SCAN single point (12 atoms, 432 k-points): 15 s on 16 vCPUs (AMD EPYC).", "Together these used 11 vCPU-minutes."]}}